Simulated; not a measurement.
{"material": "amorphous Si₀.₆Ge₀.₄O₂ on monolayer MoSe₂", "family": "amorphous insulators on monolayer channels", "design": {"channel": "MoSe2", "host": "Si", "guest": "Ge", "share": 0.4, "nitrogen": 0}, "what": "one periodic stack of amorphous Si₀.₆Ge₀.₄O₂ and monolayer MoSe₂, with two interfaces", "formula": "Mo12Ge18H8O94Se24Si27", "method": "A stack is periodic, with one perfect trigonal prismatic sheet of 12 formula units between the two faces of a film of the insulator. The film was melted and quenched alone by the learned potential PET-MAD, with every mass set to 25 u, and four hydrogens on each face, which extra anions balance (two H₂O in an oxide). Restraints kept it within 21 Å, the anions apart, and each hydrogen on an anion near its face. That potential, with D3's dispersion, laid the sheet on the film and set the stack's height. Then r²SCAN+rVV10 relaxed its atoms for up to about eight steps at Γ, and r²SCAN at one other k-point lined up the sheet and the film's middle by the potentials at their atoms. The insulator's edges are medians over 6 cells of the glass alone, which PET-MAD quenched and r²SCAN relaxed. They are from PBE0 with 1/ε∞ of exact exchange, in one snapshot of PET-MAD's zero-point and 300 K vibrations. The sheet is cut from the 2H crystal, as r²SCAN+rVV10 relaxes that. Its edges are the free sheet's in HSE06, each moved as spin–orbit coupling moves r²SCAN's. The code is our DFT code, but for the crystal, the spin–orbit shifts and the glass's ε∞, which are VASP's.", "check_against_measurements": {"summary": "This method failed its check, against 20 barriers for holes by photoemission on MoS₂ and WS₂ of one or more layers. A change of insulator was 1.31 eV off (root mean square), where 0.5 was allowed and predicting no change gives 1.28. The values were 1.0 eV off, and the worst, one each of TiO₂ and ZnO, 2.5 eV. Three changes of channel on silica were 0.95 eV off, against 0.57. Six conduction edges by internal photoemission were from 0.4 eV too low to 1.4 eV too high. These figures are from before hydrogen was tethered to the anions in the melt. The channel's gap, which the barrier for electrons subtracts, is unchecked, as are the density, the permittivity and the bonds.", "properties": {}}, "caveats": ["The barriers rest on the dipoles of the film's faces, which the potential and the assumed amount of hydrogen set, and the standard errors leave that out. The potential feels no long-range field, and nothing keeps a film unpolarised. So a stack's barriers are for the film's middle, between faces whose own can differ by 2 eV. An insulator that is grown on a sheet may meet it quite differently, and its screening of the sheet's gap isn't included.", "A stack has a gap if r²SCAN gives it over 0.3 eV at its one k-point. The others are averaged in, and the mean is unsound if they are the majority.", "By our own rule, a cell is partly crystallised if its cations' strongest Bragg peak is over half a perfect crystal's. Glassy ones have 0.15 to 0.4 of it, and some lie between.", "The hybrid's gaps of these glasses can miss those of real films by about 2 eV either way. Silica's is 9.9 eV against a measured 8.9 (Afanas'ev and Stesmans, 2000).", "The quick quench leaves defects in some films, such as molecules of water, or silicon with under four anions."], "this_stack": {"electron_barrier_ev": 3.8, "hole_barrier_ev": 2.943, "r2scan_gap_at_one_k_point_ev": 0.031}, "mean_of_all_stacks": {"electron_barrier_ev": 1.932, "hole_barrier_ev": 4.81, "percent_with_a_gap": 68.75}, "partly_crystallised": false, "strongest_bragg_peak_of_the_cations": 0.19, "closest_pair_across_without_hydrogen": {"atoms": "Se–O", "angstrom": 2.95}, "hydrogens_on_no_anion": 0, "oxygens_with_two_or_more_hydrogens": 0, "silicons_with_under_four_anions": 0, "quench_ps": 14.1, "structure_from_learned_potential": {"lattice_angstrom": [[11.46, 0.0, 0.0], [-5.73, 9.924, 0.0], [0.0, 0.0, 27.673]], "sites_fractional": [["Mo", 0.1274, 0.6545, 0.0566], ["Se", 0.7949, 0.3228, 0.9965], ["Se", 0.7931, 0.3217, 0.1158], ["Mo", 0.2922, 0.9873, 0.0555], ["Se", 0.9614, 0.6559, 0.9977], ["Se", 0.9608, 0.6548, 0.1167], ["Mo", 0.127, 0.1553, 0.0569], ["Se", 0.7932, 0.8233, 0.9988], ["Se", 0.7939, 0.8221, 0.1177], ["Mo", 0.2942, 0.4887, 0.0572], ["Se", 0.9581, 0.1536, 0.9982], ["Se", 0.9614, 0.1566, 0.1171], ["Mo", 0.4597, 0.8219, 0.0565], ["Se", 0.1282, 0.4879, 0.9969], ["Se", 0.1274, 0.4889, 0.1169], ["Mo", 0.4603, 0.322, 0.0566], ["Se", 0.1244, 0.9882, 0.9966], ["Se", 0.128, 0.9887, 0.1165], ["Mo", 0.6268, 0.6556, 0.0577], ["Se", 0.2936, 0.3221, 0.9973], ["Se", 0.2942, 0.3218, 0.1168], ["Mo", 0.7927, 0.9889, 0.0582], ["Se", 0.4609, 0.6546, 0.9973], ["Se", 0.4598, 0.6566, 0.117], ["Mo", 0.6266, 0.1551, 0.056], ["Se", 0.2934, 0.8205, 0.9961], ["Se", 0.2924, 0.8219, 0.1154], ["Mo", 0.7942, 0.4889, 0.0567], ["Se", 0.4601, 0.1559, 0.9961], ["Se", 0.458, 0.1527, 0.1149], ["Mo", 0.9605, 0.822, 0.0573], ["Se", 0.6277, 0.4901, 0.9971], ["Se", 0.6272, 0.4879, 0.1168], ["Mo", 0.9611, 0.3223, 0.0569], ["Se", 0.628, 0.9883, 0.9967], ["Se", 0.6246, 0.9894, 0.1165], ["Si", 0.8462, 0.7627, 0.3211], ["O", 0.1186, 0.519, 0.6304], ["Si", 0.834, 0.3602, 0.7601], ["O", 0.1799, 0.2034, 0.4893], ["O", 0.2967, 0.7096, 0.2874], ["Si", 0.6283, 0.1006, 0.3245], ["O", 0.8739, 0.9623, 0.7639], ["O", 0.7422, 0.8665, 0.8829], ["Ge", 0.6053, 0.8449, 0.8466], ["Ge", 0.3589, 0.8754, 0.2723], ["Si", 0.2962, 0.5846, 0.3141], ["Si", 0.315, 0.3193, 0.4633], ["Ge", 0.5886, 0.1058, 0.8079], ["O", 0.9474, 0.0909, 0.629], ["O", 0.1054, 0.9648, 0.6667], ["O", 0.7871, 0.0035, 0.213], ["O", 0.6259, 0.6361, 0.7343], ["O", 0.7802, 0.4631, 0.7452], ["Ge", 0.0245, 0.0548, 0.795], ["O", 0.2004, 0.873, 0.3681], ["Si", 0.9081, 0.7876, 0.4733], ["O", 0.6236, 0.8008, 0.7886], ["O", 0.8519, 0.3763, 0.6308], ["O", 0.6627, 0.2459, 0.3017], ["O", 0.1173, 0.6878, 0.4987], ["Ge", 0.1294, 0.2898, 0.2969], ["O", 0.1215, 0.0277, 0.4079], ["O", 0.6649, 0.3105, 0.4832], ["O", 0.246, 0.0996, 0.3276], ["O", 0.7172, 0.9163, 0.5669], ["O", 0.8905, 0.7578, 0.9102], ["O", 0.232, 0.2391, 0.6798], ["O", 0.9786, 0.9384, 0.4946], ["O", 0.6126, 0.624, 0.5912], ["O", 0.1642, 0.0692, 0.7649], ["O", 0.9781, 0.6, 0.5812], ["O", 0.4217, 0.57, 0.2948], ["O", 0.4326, 0.1234, 0.5278], ["O", 0.8031, 0.1806, 0.4542], ["O", 0.2506, 0.5697, 0.5461], ["Ge", 0.7095, 0.7955, 0.6073], ["Si", 0.3388, 0.3889, 0.6611], ["Ge", 0.2731, 0.7032, 0.5103], ["O", 0.3792, 0.7007, 0.6209], ["O", 0.802, 0.603, 0.3321], ["O", 0.3667, 0.8688, 0.5309], ["Ge", 0.4554, 0.4383, 0.316], ["O", 0.3812, 0.5536, 0.7958], ["O", 0.9424, 0.5684, 0.8658], ["O", 0.3319, 0.2605, 0.4109], ["O", 0.8806, 0.7495, 0.727], ["O", 0.6373, 0.8213, 0.66], ["O", 0.4321, 0.9087, 0.2148], ["Si", 0.8309, 0.1221, 0.2529], ["Si", 0.1169, 0.3002, 0.8664], ["O", 0.7926, 0.7193, 0.2636], ["O", 0.1525, 0.4513, 0.2971], ["O", 0.4678, 0.1327, 0.8366], ["O", 0.8128, 0.2441, 0.23], ["O", 0.7626, 0.8081, 0.3559], ["Ge", 0.2168, 0.093, 0.7043], ["O", 0.7603, 0.1865, 0.5535], ["O", 0.7359, 0.0639, 0.3001], ["Ge", 0.7665, 0.7771, 0.7638], ["O", 0.0134, 0.3586, 0.8757], ["Ge", 0.7951, 0.2793, 0.5015], ["O", 0.1053, 0.1946, 0.9079], ["O", 0.7475, 0.1099, 0.6372], ["O", 0.5361, 0.0183, 0.4641], ["O", 0.0037, 0.8753, 0.3181], ["O", 0.986, 0.6099, 0.678], ["Si", 0.9703, 0.594, 0.5231], ["O", 0.9555, 0.138, 0.5349], ["Si", 0.7411, 0.5578, 0.2764], ["O", 0.6862, 0.9285, 0.4205], ["O", 0.2719, 0.304, 0.2639], ["Si", 0.1575, 0.9088, 0.4202], ["Si", 0.4061, 0.9952, 0.4951], ["Si", 0.1658, 0.9351, 0.321], ["O", 0.5333, 0.6658, 0.4073], ["O", 0.2801, 0.9582, 0.4579], ["O", 0.5413, 0.0404, 0.7501], ["Si", 0.9821, 0.526, 0.6303], ["Ge", 0.4795, 0.8112, 0.6657], ["Si", 0.7663, 0.2419, 0.6629], ["O", 0.7341, 0.5415, 0.6514], ["O", 0.4743, 0.3932, 0.6432], ["O", 0.0785, 0.2213, 0.8146], ["O", 0.5803, 0.4653, 0.2694], ["Ge", 0.0134, 0.9862, 0.6207], ["O", 0.7674, 0.7559, 0.4484], ["Si", 0.6112, 0.4912, 0.6142], ["O", 0.3642, 0.4921, 0.7038], ["O", 0.355, 0.7024, 0.4571], ["Si", 0.2111, 0.1601, 0.3758], ["O", 0.0113, 0.785, 0.4332], ["O", 0.3128, 0.4557, 0.4484], ["Si", 0.8567, 0.8291, 0.8657], ["O", 0.2671, 0.4341, 0.8728], ["O", 0.4755, 0.9848, 0.3136], ["Si", 0.2582, 0.5554, 0.6044], ["O", 0.997, 0.969, 0.8519], ["O", 0.2808, 0.4297, 0.6145], ["Ge", 0.0356, 0.4977, 0.8414], ["O", 0.1194, 0.0502, 0.5694], ["O", 0.4471, 0.3645, 0.4958], ["O", 0.2202, 0.9006, 0.2722], ["O", 0.8735, 0.8215, 0.6142], ["O", 0.8025, 0.4718, 0.25], ["Si", 0.0579, 0.0855, 0.5219], ["Si", 0.3747, 0.6012, 0.4224], ["Si", 0.3313, 0.5817, 0.8458], ["O", 0.2949, 0.5893, 0.3722], ["O", 0.593, 0.252, 0.2112], ["Si", 0.4944, 0.075, 0.6987], ["O", 0.4285, 0.7465, 0.7237], ["Si", 0.6675, 0.0574, 0.4317], ["Ge", 0.5401, 0.2985, 0.5218], ["O", 0.9874, 0.1776, 0.2657], ["O", 0.1311, 0.2345, 0.355], ["O", 0.843, 0.2748, 0.7155], ["O", 0.8796, 0.6627, 0.5085], ["O", 0.9282, 0.4445, 0.5037], ["Si", 0.6876, 0.7913, 0.4087], ["O", 0.4567, 0.711, 0.8729], ["O", 0.3694, 0.098, 0.7088], ["Ge", 0.8375, 0.595, 0.7019], ["Ge", 0.8289, 0.091, 0.5835], ["O", 0.6146, 0.2132, 0.6758], ["O", 0.6452, 0.1137, 0.381], ["O", 0.2081, 0.6153, 0.8428], ["O", 0.6044, 0.9967, 0.8485], ["O", 0.6206, 0.3969, 0.5719], ["O", 0.9852, 0.4505, 0.7825], ["O", 0.4561, 0.9494, 0.6627], ["Si", 0.7208, 0.3072, 0.2485], ["Ge", 0.4685, 0.6248, 0.7426], ["O", 0.7394, 0.2605, 0.8034], ["O", 0.8041, 0.7262, 0.8207], ["H", 0.2937, 0.3699, 0.2385], ["H", 0.537, 0.2906, 0.2189], ["H", 0.777, 0.9192, 0.2242], ["H", 0.4689, 0.0031, 0.207], ["H", 0.065, 0.1027, 0.8954], ["H", 0.8855, 0.5724, 0.8406], ["H", 0.437, 0.1784, 0.8154], ["H", 0.9241, 0.6988, 0.8998]]}, "structure_after_r2scan": {"lattice_angstrom": [[11.46, 0.0, 0.0], [-5.73, 9.924, 0.0], [0.0, 0.0, 27.673]], "sites_fractional": [["Mo", 0.1033, 0.6447, 0.0568], ["Se", 0.7687, 0.3113, 0.9958], ["Se", 0.7695, 0.3106, 0.1159], ["Mo", 0.2651, 0.976, 0.0559], ["Se", 0.9349, 0.642, 0.9973], ["Se", 0.9348, 0.6422, 0.1172], ["Mo", 0.1034, 0.1458, 0.0562], ["Se", 0.7681, 0.8111, 0.9974], ["Se", 0.769, 0.8113, 0.1174], ["Mo", 0.2668, 0.4772, 0.0569], ["Se", 0.9332, 0.141, 0.9963], ["Se", 0.9359, 0.1444, 0.1164], ["Mo", 0.4347, 0.8088, 0.0567], ["Se", 0.1017, 0.4771, 0.996], ["Se", 0.0998, 0.4759, 0.1168], ["Mo", 0.435, 0.3085, 0.057], ["Se", 0.0987, 0.9762, 0.996], ["Se", 0.1007, 0.9773, 0.1166], ["Mo", 0.6028, 0.6451, 0.0573], ["Se", 0.2707, 0.3123, 0.9967], ["Se", 0.2688, 0.3108, 0.117], ["Mo", 0.7658, 0.9772, 0.0573], ["Se", 0.4352, 0.6427, 0.9966], ["Se", 0.4344, 0.6435, 0.1173], ["Mo", 0.603, 0.1448, 0.0561], ["Se", 0.2686, 0.81, 0.996], ["Se", 0.2681, 0.811, 0.1165], ["Mo", 0.7662, 0.4766, 0.0567], ["Se", 0.4344, 0.1429, 0.996], ["Se", 0.4332, 0.1402, 0.116], ["Mo", 0.9343, 0.8081, 0.0569], ["Se", 0.6005, 0.4774, 0.9966], ["Se", 0.6008, 0.4763, 0.1173], ["Mo", 0.935, 0.3084, 0.0558], ["Se", 0.6009, 0.9762, 0.9961], ["Se", 0.6004, 0.9775, 0.1168], ["Si", 0.8477, 0.759, 0.3219], ["O", 0.1389, 0.5412, 0.6335], ["Si", 0.8379, 0.369, 0.7613], ["O", 0.1851, 0.2034, 0.4899], ["O", 0.3093, 0.7121, 0.2865], ["Si", 0.6331, 0.1032, 0.3252], ["O", 0.8903, 0.973, 0.7626], ["O", 0.7543, 0.8804, 0.8819], ["Ge", 0.6164, 0.8551, 0.8452], ["Ge", 0.365, 0.8781, 0.2731], ["Si", 0.3034, 0.5855, 0.3139], ["Si", 0.3188, 0.3188, 0.4628], ["Ge", 0.5937, 0.1114, 0.8056], ["O", 0.9609, 0.1006, 0.627], ["O", 0.1135, 0.9674, 0.6684], ["O", 0.788, 0.0048, 0.2127], ["O", 0.6353, 0.6401, 0.7358], ["O", 0.78, 0.4669, 0.745], ["Ge", 0.0389, 0.0655, 0.7946], ["O", 0.2024, 0.8721, 0.3689], ["Si", 0.9121, 0.787, 0.4746], ["O", 0.6378, 0.815, 0.7871], ["O", 0.8723, 0.3808, 0.6299], ["O", 0.6671, 0.248, 0.3019], ["O", 0.1195, 0.684, 0.4979], ["Ge", 0.1334, 0.2904, 0.2968], ["O", 0.1213, 0.0258, 0.4083], ["O", 0.668, 0.3094, 0.4828], ["O", 0.246, 0.0969, 0.3277], ["O", 0.724, 0.917, 0.568], ["O", 0.901, 0.7731, 0.9108], ["O", 0.2381, 0.2394, 0.6784], ["O", 0.9858, 0.9375, 0.4969], ["O", 0.62, 0.6266, 0.5914], ["O", 0.1815, 0.0799, 0.7656], ["O", 0.9894, 0.608, 0.5824], ["O", 0.4277, 0.568, 0.295], ["O", 0.4366, 0.1245, 0.5281], ["O", 0.8058, 0.1782, 0.4565], ["O", 0.2557, 0.5726, 0.5467], ["Ge", 0.7159, 0.7962, 0.6088], ["Si", 0.345, 0.3897, 0.6599], ["Ge", 0.2766, 0.7037, 0.5101], ["O", 0.4008, 0.7042, 0.6192], ["O", 0.8047, 0.5995, 0.3322], ["O", 0.3686, 0.8689, 0.5311], ["Ge", 0.46, 0.4374, 0.3181], ["O", 0.3916, 0.5582, 0.7956], ["O", 0.9603, 0.585, 0.8679], ["O", 0.3327, 0.2574, 0.4107], ["O", 0.8876, 0.7561, 0.7259], ["O", 0.6506, 0.827, 0.662], ["O", 0.4379, 0.9171, 0.2155], ["Si", 0.8336, 0.1238, 0.2526], ["Si", 0.1256, 0.3105, 0.866], ["O", 0.7911, 0.7162, 0.2646], ["O", 0.1595, 0.4531, 0.2968], ["O", 0.4646, 0.13, 0.8312], ["O", 0.8148, 0.2451, 0.2294], ["O", 0.7651, 0.8045, 0.357], ["Ge", 0.2292, 0.098, 0.7045], ["O", 0.7581, 0.1815, 0.5545], ["O", 0.7384, 0.0651, 0.2997], ["Ge", 0.7767, 0.7865, 0.7634], ["O", 0.0224, 0.3691, 0.8744], ["Ge", 0.796, 0.2782, 0.5026], ["O", 0.1072, 0.2037, 0.9082], ["O", 0.7682, 0.1154, 0.6398], ["O", 0.5376, 0.0179, 0.4638], ["O", 0.005, 0.8714, 0.3181], ["O", 0.9896, 0.6127, 0.6794], ["Si", 0.975, 0.5944, 0.5245], ["O", 0.9609, 0.1392, 0.5349], ["Si", 0.7418, 0.5553, 0.2768], ["O", 0.6891, 0.9285, 0.4205], ["O", 0.275, 0.3017, 0.2641], ["Si", 0.1593, 0.9083, 0.4208], ["Si", 0.4086, 0.9957, 0.4953], ["Si", 0.1672, 0.9323, 0.3214], ["O", 0.5377, 0.6649, 0.4086], ["O", 0.2818, 0.9591, 0.4586], ["O", 0.5589, 0.0495, 0.7468], ["Si", 0.996, 0.5356, 0.6316], ["Ge", 0.4906, 0.8136, 0.6659], ["Si", 0.7816, 0.2509, 0.6632], ["O", 0.7389, 0.5398, 0.651], ["O", 0.4778, 0.3912, 0.6402], ["O", 0.0912, 0.2317, 0.8142], ["O", 0.5811, 0.4601, 0.2708], ["Ge", 0.0218, 0.987, 0.6223], ["O", 0.7723, 0.7592, 0.4502], ["Si", 0.6176, 0.4919, 0.6133], ["O", 0.3756, 0.4923, 0.7031], ["O", 0.3581, 0.702, 0.4572], ["Si", 0.2109, 0.1574, 0.3758], ["O", 0.0134, 0.784, 0.4339], ["O", 0.3153, 0.4544, 0.448], ["Si", 0.8684, 0.8421, 0.8651], ["O", 0.2761, 0.4435, 0.8734], ["O", 0.479, 0.9882, 0.3151], ["Si", 0.27, 0.5625, 0.6049], ["O", 0.0104, 0.9802, 0.8514], ["O", 0.283, 0.4308, 0.6146], ["Ge", 0.0471, 0.5106, 0.8411], ["O", 0.1265, 0.0551, 0.5712], ["O", 0.4522, 0.3654, 0.4947], ["O", 0.2224, 0.8965, 0.2732], ["O", 0.8811, 0.8251, 0.616], ["O", 0.8026, 0.4714, 0.2486], ["Si", 0.0645, 0.0862, 0.5226], ["Si", 0.3788, 0.601, 0.4226], ["Si", 0.3424, 0.5898, 0.8452], ["O", 0.3015, 0.591, 0.372], ["O", 0.5918, 0.2465, 0.2116], ["Si", 0.5068, 0.0794, 0.6959], ["O", 0.4338, 0.7458, 0.723], ["Si", 0.6707, 0.0574, 0.4323], ["Ge", 0.544, 0.2993, 0.5214], ["O", 0.9906, 0.1807, 0.2651], ["O", 0.1318, 0.2325, 0.3549], ["O", 0.849, 0.2835, 0.7168], ["O", 0.8831, 0.6617, 0.5097], ["O", 0.9297, 0.4417, 0.5076], ["Si", 0.6913, 0.7911, 0.4098], ["O", 0.4691, 0.7197, 0.8717], ["O", 0.3824, 0.1033, 0.7072], ["Ge", 0.8406, 0.5994, 0.702], ["Ge", 0.8337, 0.0917, 0.5818], ["O", 0.6257, 0.2159, 0.6706], ["O", 0.6543, 0.1182, 0.3816], ["O", 0.2203, 0.6248, 0.8411], ["O", 0.6116, 0.0051, 0.8471], ["O", 0.6298, 0.4008, 0.5704], ["O", 0.9892, 0.4624, 0.7829], ["O", 0.4681, 0.9521, 0.6607], ["Si", 0.722, 0.3068, 0.2483], ["Ge", 0.4766, 0.6255, 0.7419], ["O", 0.7434, 0.2677, 0.8042], ["O", 0.8163, 0.7381, 0.8205], ["H", 0.3013, 0.3714, 0.2399], ["H", 0.5325, 0.2808, 0.22], ["H", 0.7694, 0.9179, 0.2244], ["H", 0.4817, 0.0138, 0.2105], ["H", 0.071, 0.1128, 0.895], ["H", 0.8984, 0.5868, 0.8443], ["H", 0.4093, 0.1403, 0.8071], ["H", 0.9417, 0.7198, 0.9011]]}, "definitions": "The barrier for holes is the channel's valence edge less the insulator's, and that for electrons is the insulator's conduction edge less the channel's. By our own rule, the glass's valence edge passes over one filled level for every 20 anions, which in oxides usually puts it 0.2 to 0.7 eV under the highest, and with nitrogen can put it further. Its conduction edge passes over up to as many empty levels that are spread over fewer than ten atoms.", "run_times": ["r²SCAN and HSE06 on the channel in our DFT code, 2 runs (3 to 12 atoms): 10 to 58 s each on 16 vCPUs (AMD EPYC).", "melt, quench and vibrations of the glass with PET-MAD, 6 runs (114 atoms): 1,279 to 2,424 s each on 4 vCPUs (AMD EPYC, Intel Xeon).", "r²SCAN relaxation of the glass in our DFT code, 6 runs (114 atoms): 92 to 279 s each on 16 vCPUs (AMD EPYC, Intel Xeon).", "levels of the glass in our DFT code, once with HSE06 and twice with dielectric-dependent PBE0, 6 runs (114 atoms): 265 to 495 s each on 16 vCPUs (AMD EPYC, Intel Xeon).", "melt and quench of the film with PET-MAD, 16 runs (147 atoms): 1,094 to 2,030 s each on 4 vCPUs (AMD EPYC, Intel Xeon).", "relaxation of the sheet on the film with PET-MAD and D3, 16 runs (183 atoms): 310 to 762 s each on 4 vCPUs (AMD EPYC, Intel Xeon).", "r²SCAN+rVV10 relaxation of the stack in our DFT code, 16 runs (183 atoms): 74 to 275 s each on 16 vCPUs (AMD EPYC)."]}